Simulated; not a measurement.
{"fragment": "CH2N", "formula": "CH2N", "face": "NiSi₂(111)", "about": "Part of a network of reactions for the thermal atomic layer deposition of NiSi2 on itself. The slab was cut from the crystal at rev-vdW-DF2's lattice (a = 5.437 Å), and is 10.9 Å thick, with its lowest 50% of atoms held and Si outermost. In rev-vdW-DF2 it had the lowest surface energy of 18 endings of 9 low-index faces that aren't polar, each in its smallest cell, at chemical potentials midway between those of the film's equilibria with its two neighbouring solids. In rev-vdW-DF2's tests of this slab with Cl, CO and an adatom, a finer k-mesh than the energies' moved an energy of adsorption by up to 0.02 eV (2.5%), a wider cell (where the site was the same) by 0.009 eV (1.1%), and more held layers by 0.01 eV (1.2%), where the percentages are of those energies' mean size.", "method": "Plane-wave PAW DFT. rev-vdW-DF2 made the structures and vibrations, from starts that learned potentials proposed, and r²SCAN+rVV10, optB88-vdW and RPBE are single points on those structures. optB88-vdW is close kin to rev-vdW-DF2, so their agreement shows little, and RPBE has no dispersion, so it binds large fragments too weakly. A star marks what is adsorbed. Each fragment is alone in its cell on a clean face, where a film that grows is crowded and rough. Energies are electronic, with no zero-point energy unless they say so. The slab is Ni36Si72, with its lowest 54 atoms held, in a cell of 1.15 nm² by 27.5 Å, with a dipole correction. Its k-mesh is 2×2 shifted for structures and 3×3 shifted for energies, which are extrapolated from a Gaussian smearing of 0.2 eV. Each energy had a search for lower electronic states. rev-vdW-DF2's also tested for a magnet, and the other methods have spin only where it found one. Free molecules and solids were relaxed in rev-vdW-DF2 too, in cells and meshes of their own, and each method has one cutoff for them and the slab. Atoms count as bonded within 1.22 times the sum of their covalent radii plus 0.1 Å, and hollows of different stacking aren't told apart. Wavenumbers are with the slab held still, so by the reduced mass the stretch of a bond to one of its atoms is too low, by up to about half where that atom is much the lighter.", "search": "The learned potential PET-MAD relaxed 40 starts, which were made by docking it at random sites. It then tried 16 changes to the lowest. Another learned potential relaxed 96 more starts. DFT relaxed 5 of the proposed structures.", "known_errors": ["Against 9 binding energies of H, O and small molecules on Ru, Rh and Ir, derived from measurements, the mean absolute error was 0.33 eV (29% of the mean size) in rev-vdW-DF2, 0.49 (43%) in r²SCAN+rVV10, 0.33 (29%) in optB88-vdW and 0.29 (25%) in RPBE. In rev-vdW-DF2, all of them were too strong. RPBE's error is mostly that of NH₃ and two alkanes, which it binds too weakly or not at all. In rev-vdW-DF2, 7 differences between them of over 0.2 eV (0.61 on average) were 25% off, and 100% had the right sign. So rev-vdW-DF2 missed our pass mark (0.2 eV and 25%, with differences under 50% off and 85% right in sign). Trends between faces are barely tested. No measured case had a halogen, a precursor or a large ligand, or was on Mo or a compound.", "A random 75 early fragments were searched again, about three times as hard and from another seed. In rev-vdW-DF2 that found a state over 0.1 eV lower (3% of a mean formation energy) in 6 of them, by at most 0.8 eV. The larger ones among them had had about 50 to 65 starts on PET-MAD, where later ones have 112."], "first_starts_that_became_something_else_on_PET-MAD": {"HCN* + H*": 2}, "formation_energy_eV": {"reaction": "CH4(g) + NH3(g) → CH2N* + 2.5 H2(g)", "rev-vdW-DF2": 1.58, "r²SCAN+rVV10": 1.75, "optB88-vdW": 1.45, "RPBE": 2.04, "range": "0.59 eV, 35% of their mean size (0.30 eV without RPBE)", "signs": "agree"}, "in_rev-vdW-DF2": {"bonded": "N to 1 Si", "bonds_to_the_slab_Å": {"N4–Si(s)": [1.75]}, "own_bonds_Å": {"C1–H2": 1.1, "C1–H3": 1.11, "C1–N4": 1.27}, "bader_charge_e": -0.76, "bader_charges_e": {"C1": 0.71, "H2": 0.04, "H3": 0.03, "N4": -1.54}, "work_function_eV": {"clean": 4.74, "with_it": 4.52}, "largest_move_of_a_slab_atom_Å": 0.04, "poses_and_their_eV_above_it_on_the_structures_mesh": [["N to 1 Si", 0.0], ["C to 1 Si; N to 1 Ni and 2 Si", 0.25], ["C to 1 Si; N to 1 Ni and 1 Si", 0.36], ["N to 1 Ni and 1 Si", 0.38]], "structure_Å": "C1 0.00 0.00 2.66; H2 -0.24 -0.13 3.73; H3 0.94 0.54 2.43; N4 -0.78 -0.47 1.78; Si(s) -0.63 -0.41 0.04"}, "run_times": ["a search for a fragment's poses with the learned potential PET-MAD (112 atoms): 321 s on 16 vCPUs (AMD EPYC).", "relaxations with a learned potential, and not DFT (112 atoms): 6 s on one shared H100.", "rev-vdW-DF2 relaxation of a slab, 6 runs (108 to 112 atoms): 33 to 166 s each on 16 vCPUs (AMD EPYC).", "rev-vdW-DF2 single point on a slab, with a search for lower electronic states, 3 runs (108 to 112 atoms): 26 to 305 s each on 16 vCPUs (AMD EPYC).", "r²SCAN+rVV10 single point on a slab, with a search for lower electronic states, 2 runs (108 to 112 atoms): 128 to 194 s each on 16 vCPUs (AMD EPYC).", "optB88-vdW single point on a slab, with a search for lower electronic states, 2 runs (108 to 112 atoms): 47 to 72 s each on 16 vCPUs (AMD EPYC).", "RPBE single point on a slab, with a search for lower electronic states, 2 runs (108 to 112 atoms): 38 to 45 s each on 16 vCPUs (AMD EPYC).", "rev-vdW-DF2 force constants of an adsorbate by finite differences in the DFT code (112 atoms): 367 s on 16 vCPUs (AMD EPYC)."]}